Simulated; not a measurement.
{"formula": "AgAlTe2", "space_group": "I-42d", "property": "relaxed structure and ground state", "method": {"name": "vdW-DF2", "program": "VASP 6.6.1", "in_general": "The crystal is relaxed with density functional theory in VASP, a plane-wave PAW code, using vdW-DF2, a nonlocal van der Waals functional, with spin. DFT starts from a learned potential's guess (PET-MAD or PET-OMat) where that lies near the starting structure, and from the starting structure too where the guess goes far. A few collinear magnetic orders are tried wherever a moment survives, and the relaxation keeps the starting symmetry unless such an order lowers it. All this is at 0 K, for perfectly ordered crystals, without zero-point energy, spin–orbit coupling or a Hubbard U. VASP gives the energies, forces and stresses, and our own optimiser moves the atoms and the cell, with the stress corrected for the finite cutoff.", "caveats": ["Spin–orbit coupling, which is left out, may narrow this gap. In our tests on 257 tellurides, pooled over methods from PBE and r²SCAN to hybrids and G₀W₀, it took 0.2 eV off the gap in the median, and up to 0.6."]}, "structure": {"cell": {"a": 6.627, "c": 12.439}, "sites": [["Ag", "4a", 0, 0, 0], ["Al", "4b", 0, 0, 0.5], ["Te", "8d", 0.2767, 0.25, 0.125]], "relaxed_in": "vdW-DF2", "starting_structure": "a measured one from the Crystallography Open Database", "before_relaxation": {"space_group": "I-42d", "cell": {"a": 6.296, "c": 11.83}, "sites": [["Ag", "4a", 0, 0, 0], ["Al", "4b", 0, 0, 0.5], ["Te", "8d", 0.26, 0.25, 0.125]]}}, "values": {"volume_Å3_per_atom": 34.14, "density_g_per_cm3": 4.74, "formation_energy_eV_per_atom": -0.454, "band_gap_eV": 0.66, "least_direct_gap_eV": 0.66, "magnetic_order": "none"}, "measured": ["Measured at an unlisted temperature: a = 6.296 Å and c = 11.830 Å (Hahn et al., Zeitschrift für anorganische und allgemeine Chemie, 1953; COD 1509169). The relaxed volume is 16.5% larger. In the measured cell, the relaxed fractional coordinates put every atom within 0.11 Å of its measured place."], "notes_on_the_results": {"notes": ["Relaxed AgAlTe₂: space group I-42d, 8 atoms in the primitive cell, 34.14 Å³ per atom, 4.74 g/cm³", "Neighbours: Ag has 4 Te at 2.92 Å [AgTe₄ tetrahedron, angles 106 to 116°]. Al has 4 Te at 2.71 Å [AlTe₄ tetrahedron]. Te has 2 Al at 2.71 Å and 2 Ag at 2.92 Å.", "Formation energy: −0.454 eV per atom, from fcc Ag (space group Fm-3m), fcc Al (space group Fm-3m) and trigonal Te (space group P3_121).", "Magnetism: no moments survive from a start with parallel spins.", "Band gap (vdW-DF2): 0.66 eV, direct, at Γ. Spin–orbit coupling, which is left out, may narrow this gap. In our tests on 257 tellurides, pooled over methods from PBE and r²SCAN to hybrids and G₀W₀, it took 0.2 eV off the gap in the median, and up to 0.6."]}, "run_times": {"this_calculation": ["VASP, vdW-DF2 single point, 3 runs (8 atoms): from 28 s (16 k-points, spin-polarised, light settings) to 65 s (128 k-points) on 16 vCPUs, summing to 2.1 min.", "The learned potential PET-OMat, finite-difference Hessian to precondition DFT's relaxation (8 atoms): 7 s on 4 vCPUs (AMD EPYC).", "VASP, vdW-DF2 relaxation (8 atoms, 36 k-points, 4 steps): 2.3 min on 16 vCPUs (AMD EPYC).", "VASP, vdW-DF2 single point with band energies (8 atoms, 75 k-points, bands at 64 k-points): 61 s on 16 vCPUs (AMD EPYC).", "Together these used 87 vCPU-minutes."]}}